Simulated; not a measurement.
{"formula": "In3Te", "space_group": "P6_3/mmc", "property": "electric field gradients and quadrupole couplings", "method": {"name": "r²SCAN+rVV10", "program": "dft", "known_error": "In our tests on 74 crystals, 83 quadrupole couplings of various elements lay typically 10% from the measured ones, and within 25% four times in five, though small ones can be far off."}, "notes": ["The gradients are for atoms at rest. Vzz is the tensor's principal value of largest size. A coupling is the size of eQVzz/h, for the isotope's tabulated quadrupole moment Q (Stone, IAEA, INDC(NDS)-0833, 2021).", "Spin–orbit coupling is left out, which can move the gradients at and beside In and Te. In our tests it moved some heavy elements' by next to nothing, and Bi's in Bi₂Se₃ by over half."], "caution": "Some of these results are doubtful; see the notes after them.", "values": {"sites": {"In": {"Vzz_1e21_V_per_m2": -3.96, "asymmetry": 0.17, "Vzz_axis": "at right angles to c", "isotope": "115In", "quadrupole_coupling_size_MHz": 73.9, "highest_NQR_line_MHz": 12.3}, "Te": {"Vzz_1e21_V_per_m2": -4.96, "asymmetry": 0.0}}}, "structure": {"cell": {"a": 6.65, "c": 5.987}, "sites": [["In", "6h", 0.8334, 0.6668, 0.25], ["Te", "2c", "1/3", "2/3", 0.25]], "relaxed_in": "r²SCAN+rVV10", "starting_structure": "a calculated one from the Alexandria database"}, "ground_state": {"method": "r²SCAN+rVV10", "program": "dft", "energy_above_hull_meV_per_atom": 169, "magnetic_order": "none"}, "notes_on_the_results": {"notes": ["At In, a coarser mesh of k-points changes the gradient by 6%.", "By Löwdin's projections, In's p orbital along the axis of Vzz holds 0.53 electrons, and the two across it 0.48 each on average. These counts move charge from anions to cations, so they compare only between sites with like neighbours, and to about 0.03 electron. In our tests an imbalance of under 0.2 electron followed the gradient poorly.", "At Te, a coarser mesh of k-points may change the gradient by up to a quarter, or by 0.04 × 10²¹ V/m² where it is small."]}, "run_times": {"this_property": ["r²SCAN+rVV10 single point with electric field gradients, 2 runs (8 atoms): 4 s (1,100 k-points) and 12 s (2,058 k-points) on 16 vCPUs.", "r²SCAN+rVV10 single point (8 atoms, 576 k-points): 38 s on 4 vCPUs (Intel Xeon).", "Together these used 6.8 vCPU-minutes."]}}